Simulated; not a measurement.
{"formula": "TiRhIn5", "space_group": "P4/mmm", "property": "electric field gradients and quadrupole couplings", "method": {"name": "r²SCAN", "program": "dft", "known_error": "In our tests on 74 crystals, none a known magnet or with a U, 83 quadrupole couplings lay typically 10% from the measured ones, but small ones can be far off, and in four salts with nearly degenerate d orbitals Fe's Mössbauer splittings were mostly 1.6 to 3 times too large."}, "notes": ["The gradients are for atoms at rest. Vzz is the tensor's principal value of largest size. A coupling is the size of eQVzz/h, for the isotope's tabulated quadrupole moment Q (Stone, IAEA, INDC(NDS)-0833, 2021). A site's number counts its element's sites in the structure's order.", "Spin–orbit coupling is left out, which can move the gradients at and beside In. In our tests it moved some heavy elements' by next to nothing, and Bi's in Bi₂Se₃ by over half.", "The gradients are those of the magnetic state, whose order, uneven filling of the orbitals or slight distortion can give a site a gradient or an asymmetry that the structure's symmetry forbids. Where it makes a site's atoms differ, the largest is given. An NQR line leaves out the hyperfine field of that order, which would split it.", "The remaining notes are on the crystal's structure and ground state.", "r²SCAN can give a metal moments that are too large, or that the real one lacks, and can choose the wrong order."], "caution": "Some of these results are doubtful; see the notes after them.", "values": {"sites": {"Ti": {"Vzz_1e21_V_per_m2": -1.43, "asymmetry": 0.0, "isotope": "49Ti", "quadrupole_coupling_size_MHz": 8.55, "highest_NQR_line_MHz": 1.83}, "Rh": {"Vzz_1e21_V_per_m2": 0.63, "asymmetry": 0.0}, "In1": {"Vzz_1e21_V_per_m2": 4.04, "asymmetry": 0.0, "Vzz_axis": "along c", "isotope": "115In", "quadrupole_coupling_size_MHz": 75.4, "highest_NQR_line_MHz": 12.6}, "In2": {"Vzz_1e21_V_per_m2": 16.9, "asymmetry": 0.58, "Vzz_axis": "at right angles to c", "isotope": "115In", "quadrupole_coupling_size_MHz": 315, "highest_NQR_line_MHz": 51.0}}}, "structure": {"cell": {"a": 4.524, "c": 7.167}, "sites": [["Ti", "1a", 0, 0, 0], ["Rh", "1b", 0, 0, 0.5], ["In", "1c", 0.5, 0.5, 0], ["In", "4i", 0, 0.5, 0.2891]], "relaxed_in": "r²SCAN", "starting_structure": "a calculated one from the Alexandria database"}, "ground_state": {"method": "r²SCAN", "program": "dft", "energy_above_hull_meV_per_atom": 74, "magnetic_order": "antiferromagnetic"}, "notes_on_the_results": {"notes": ["By Löwdin's projections, In1's p orbital along the axis of Vzz holds 0.70 electrons, and the two across it 0.79 each on average; In2's p orbital along the axis of Vzz holds 0.55 electrons, and the two across it 0.76 each on average. These counts move charge from anions to cations, so they compare only between sites with like neighbours, and to about 0.03 electron. In our tests such counts followed large changes of a gradient, but not always those of about 10%.", "At Ti and Rh, a coarser mesh of k-points may change the gradient by up to a quarter, or by 0.04 × 10²¹ V/m² where it is small."]}, "run_times": {"this_property": ["r²SCAN single point with electric field gradients, 2 runs (14 atoms, spin-polarised): 21 s (320 k-points) and 36 s (588 k-points) on 16 vCPUs (AMD EPYC).", "r²SCAN single point (14 atoms, 384 k-points, spin-polarised): 24 s on 16 vCPUs (AMD EPYC).", "Together these used 22 vCPU-minutes."]}}